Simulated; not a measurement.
{"formula": "WPd2Pt3", "space_group": "Cmmm", "property": "plasma frequency and Fermi velocity", "method": {"name": "r²SCAN", "program": "The DFT code and BoltzTraP2 26.3.1", "known_error": "In our tests on 28 metals, its plasma frequencies missed the measured ones by 13% in the median and were mostly too high, most of all in the magnets Fe and FeSn, at 1.7 and 2.6 times the measured."}, "notes": ["BoltzTraP2 interpolated the bands from 961 irreducible k-points. The sums over the Fermi surface are at 300 K, without spin–orbit coupling. The plasma frequency is Drude's, unscreened. All electrons are taken to have one mean free path λ, which isn't calculated. Correlations that make electrons heavier are left out."], "values": {"plasma_frequency_eV": 4.06, "rms_fermi_velocity_1e5_m_per_s": 4.13, "resistivity_times_mean_free_path_1e-16_ohm_m2": 13.6, "lowest_plasma_frequency_eV": 3.57, "highest_plasma_frequency_eV": 4.34, "resistivity_times_mean_free_path_along_best_axis_1e-16_ohm_m2": 12.3, "resistivity_times_mean_free_path_along_worst_axis_1e-16_ohm_m2": 17.0}, "structure": {"cell": {"a": 3.936, "b": 11.665, "c": 3.945}, "sites": [["W", "2a", 0, 0, 0], ["Pd", "4i", 0, 0.3402, 0], ["Pt", "2c", 0.5, 0, 0.5], ["Pt", "4j", 0, 0.1629, 0.5]], "relaxed_in": "r²SCAN", "starting_structure": "a calculated one from the Alexandria database"}, "ground_state": {"method": "r²SCAN", "program": "dft", "energy_above_hull_meV_per_atom": 26, "magnetic_order": "none"}, "notes_on_the_results": {"notes": ["The plasma frequency is 4.34 eV along a, 4.25 along c and 3.57 along b, with a root mean square of 4.06. On their own k-mesh, these sums have 0.56 states per eV and atom at the Fermi level.", "The resistivity times λ is 12.3 × 10⁻¹⁶ Ω m² along c, 12.3 along a and 17.0 along b, with a harmonic mean of 13.6."]}, "run_times": {"this_property": ["r²SCAN single point with band energies, 3 runs (6 atoms, 480 k-points): from 23 s (bands at 149 k-points) to 30 s (bands at 320 k-points) on 4 vCPUs (AMD EPYC), summing to 79 s.", "r²SCAN single point with band energies, 2 runs (6 atoms, 480 k-points): 9 s (bands at 375 k-points) and 12 s (bands at 961 k-points) on 16 vCPUs (AMD EPYC).", "BoltzTraP2, band interpolation and Boltzmann transport, 3 runs (6 atoms, 7 bands): from 5 s (149 irreducible k-points) to 8 s (961 irreducible k-points) on 4 vCPUs (AMD EPYC), summing to 18 s.", "Together these used 12 vCPU-minutes."]}}